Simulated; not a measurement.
{"formula": "Ag2CdBr2Cl2", "space_group": "Pmn2_1", "property": "refractive index and optical absorption", "method": {"name": "r²SCAN+rVV10 by independent particles, moved to HSE06's gap, without excitons, local fields, phonons or spin–orbit coupling", "program": "dft", "known_error": "In our tests on 54 crystals with direct gaps over 1.2 eV, it missed the refractive index measured below the gap by 3% on average, while Abbe numbers were about a quarter too high, and absorption near the edge was often only half the measured."}, "notes": ["The onsets share the error of HSE06's gap. In our tests on 80 compounds of Cu or Ag, HSE06 missed the measured gap by 0.35 eV on average, and was usually too narrow.", "The remaining notes are on the crystal's structure and ground state.", "r²SCAN+rVV10 puts Cu's and Ag's filled d levels too high, so such a compound's gap is typically 1 to 2 eV too narrow, and can close."], "caution": "The crystal's structure or ground state is in some doubt; see the notes after the results.", "values": {"refractive_index_at_long_wavelengths": 1.93, "electronic_permittivity": 3.71, "refractive_index_at_589_nm": 1.98, "refractive_index_at_589_nm_by_polarisation": {"along a": 1.95, "along b": 1.96, "along c": 2.04}, "birefringence_at_long_wavelengths": 0.075, "birefringence_at_589_nm": 0.091, "abbe_number": 19, "onset_of_direct_absorption_at_1_per_μm_eV": 3.18, "onset_above_band_gap_eV": 0.31, "onset_of_direct_absorption_at_10_per_μm_eV": 4.58, "direct_absorption_at_589_nm_per_μm": 0, "efficiency_of_an_ideal_solar_cell_0.5_μm_thick_by_direct_absorption_percent": 3.2}, "structure": {"cell": {"a": 7.669, "b": 7.401, "c": 6.831}, "sites": [["Ag", "4b", 0.1987, 0.1833, 0], ["Cd", "2a", 0, 0.6847, 0.0256], ["Br", "2a", 0, 0.3846, 0.2287], ["Br", "2a", 0, 0.6522, 0.6505], ["Cl", "4b", 0.2625, 0.8573, 0.1349]], "relaxed_in": "r²SCAN+rVV10", "starting_structure": "a calculated one, made by putting other elements into a structure from the Materials Project or the Crystallography Open Database and relaxing it with the learned potential PET-OMat"}, "ground_state": {"method": "r²SCAN+rVV10", "program": "dft", "energy_above_hull_meV_per_atom": 100, "magnetic_order": "none"}, "notes_on_the_results": {"notes": ["Every transition is moved up by 0.88 eV, which makes the least direct gap 2.91 eV, as in HSE06. The band gap in HSE06 is 2.87 eV, and without phonons nothing is absorbed between the two.", "The transition across r²SCAN+rVV10's least direct gap, at Γ, is forbidden or nearly so: its Kane energy 2|p|²/m is under 0.01 eV. The first transition at that point whose mean Kane energy is 1 eV or more lies 0.26 eV higher.", "Some polarisation reaches 1 per μm at 3.02 eV, and at 3.26 eV all of them do, a spread of 0.24 eV. By axis, it is first reached at 3.02 eV along a, 3.26 eV along b and 3.18 eV along c.", "Up to 10 eV, the mean ε₂, smoothed by 0.1 eV, has peaks of 4.2 at 7.6 eV and 4.7 at 9.6 eV.", "Sunlight (AM1.5G) offers 2.6 mA/cm² above the band gap of 2.87 eV, of which a film 500 nm thick on a mirror, with no reflection at its front, absorbs 1.4. With only the radiative loss of a perfect absorber with that gap, a film's efficiency would be 3.2%.", "The remaining notes are on the crystal's structure and ground state.", "The crystal's relaxation moved far from the starting structure."]}, "run_times": {"this_property": ["HSE06 single point with band energies (14 atoms, 36 k-points, bands at 6 k-points): 74 s on 16 vCPUs (Intel Xeon).", "r²SCAN+rVV10 single point with independent-particle optics (14 atoms, 48 k-points, 24-point k-mesh for the optics, 156 bands, k·p interpolation between the k-points): 2.9 min on 4 vCPUs (Intel Xeon).", "r²SCAN+rVV10 single point with independent-particle optics (14 atoms, 48 k-points, 1 k-point for the optics, 26 empty bands): 87 s on 4 vCPUs (Intel Xeon).", "Together these used 37 vCPU-minutes."]}}